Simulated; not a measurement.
{"material": "ZrO2 with Nb on 12.5% of the cation sites and compensating vacancies on 3.12% of the cation sites, stress-free", "wanted": "its permittivity, stiffness and piezoelectric constants", "series": ["Fluorite oxides with 4 Nb on cation sites and 1 cation vacancy, in a cell of 32 formula units, stress-free: the host changes", "ZrO2 with 4 X on cation sites and 1 cation vacancy, in a cell of 32 formula units, stress-free: the element X changes"], "method": "Plane-wave PAW DFT in our DFT code, at 0 K, in a neutral periodic cell of 32 formula units, Zr27Nb4O64, with a smooth cutoff centred at 570 eV (510 in HSE06). Structures were searched with the learned potential PET-MAD, and relaxed on the forces of r²SCAN+rVV10. The cations are in one fixed quasi-random arrangement. Vacancies and guest anions are on the lowest sites that a search of each stress-free phase found. The search for the tetragonal phase leans against forms in which Hf and Zr lose their eighth bond, so such a form can lie lower. The cell's edges are relaxed and its angles held, but for the monoclinic one. Values in r²SCAN, PBEsol, LDA and HSE06 are each relaxed again in that functional, on its own lattice. Gaps are between the last filled and the first empty level on four k-points that include Γ, after a search for lower electronic states. Optical permittivities and Born charges are by perturbation theory, on k-points that our DFT code refines. The ions' harmonic response, the stiffness and the Berry phases are by finite differences on the k-point (¼, ¼, ¼), and in HSE06 on those four points.", "definitions": "Permittivities are relative and at fixed strain, stiffnesses are at fixed field, and piezoelectric constants are the proper ones. All are those of one domain, with no part from moving walls, hopping defects or a change of phase. Axes 1, 2 and 3 are x, y and z, which lie along or near each cell's a, b and c. In the polar phase a is the long axis, and c points along the polarisation as counted from the fluorite structure. The tetragonal phase has a cell like the fluorite's, and its fourfold axis is that of its largest shift, which is usually a. d33f is along c, with the plane across it clamped. A mean is a third of the trace. The effective polar frequency is that at which one vibration with all the Born charges' strength would give the ions' part of the permittivity. The shifts are means along axis 3, for a field or a strain along it, and linearity is tested only there. Coordinations are Hoppe's effective ones.", "known_errors": ["Mean errors of r²SCAN+rVV10 against measurements at room temperature, with marks that were set beforehand: monoclinic and polar fluorites' static permittivity, 17% on 4 values (mark 25%); bulk yttria-stabilised zirconia's static permittivity, 21% on 4 values (mark 20%) and 44% on 1 change with doping, which misses; doped tetragonal and cubic films' static permittivity, 41% on 6 values (mark 25%), which misses; yttria-stabilised zirconia's optical permittivity, 9% on 1 value (mark 10%).", "For HfO2 and its alloys alone, the sizes were off by these amounts: static permittivity −31 to +145% (8 values).", "For ZrO2 and its alloys alone, the sizes were off by these amounts: static permittivity −11 to +27% (6 values); optical permittivity +9% (1 value).", "Laboratories differ by up to about half on these permittivities. Stiffnesses, piezoelectric constants, strained films and uncompensated vacancies weren't checked against measurements.", "Against denser k-meshes, in one or two doped cells, the semilocal permittivities, stiffnesses and e33 moved by 0.2% at most, and the shears' e by under 2%, but the one k-point splits tetragonal HfO2's two equal principal values by up to 6%.", "In 16 polar cells VASP, along our DFT code's patterns of shifts, differed on average by 2.9% in the ions' part of ε33, 3.7% in e33 and 0.6% in C33.", "In 3 doped hafnias, the standard deviation between two or three quasi-random arrangements was 0 to 2% in the monoclinic phase's mean static permittivity, 1 to 5% in the polar one's, 18 to 39% in the tetragonal one's and 7 to 43% in e33.", "In 5 doped zirconias, the standard deviation between two or three quasi-random arrangements was 0 to 1% in the monoclinic phase's mean static permittivity, 1 to 10% in the polar one's, 2 to 7% in the tetragonal one's and 3 to 32% in e33."], "doubts": ["Some of these results are doubtful; see the notes after them."], "phases": {"polar orthorhombic (Pca2₁)": {"mean_static_permittivity": {"r²SCAN+rVV10": 27.5, "r²SCAN": 28.3, "PBEsol": 28.9, "LDA": 25.4, "HSE06": 27.5}, "static_permittivity_11_22_33": {"r²SCAN+rVV10": [23.1, 27.8, 31.7], "r²SCAN": [23.5, 29.1, 32.2], "PBEsol": [24.5, 29.8, 32.5], "LDA": [22.7, 27.0, 26.4], "HSE06": [22.6, 28.4, 31.7]}, "mean_optical_permittivity": {"r²SCAN+rVV10": 5.18, "r²SCAN": 5.14, "PBEsol": 5.66, "LDA": 5.66, "HSE06": 4.75}, "e33_C_per_m2": {"r²SCAN+rVV10": -2.18, "r²SCAN": -1.86, "PBEsol": -2.15, "LDA": -1.67, "HSE06": -1.92}, "e31_C_per_m2": {"r²SCAN+rVV10": -2.83, "r²SCAN": -3.34, "PBEsol": -2.63, "LDA": -1.5, "HSE06": -3.86}, "e32_C_per_m2": {"r²SCAN+rVV10": -2.7, "r²SCAN": -2.59, "PBEsol": -2.6, "LDA": -1.69, "HSE06": -2.61}, "e15_C_per_m2": {"r²SCAN+rVV10": -0.36, "r²SCAN": -0.45, "PBEsol": -0.36, "LDA": -0.22, "HSE06": -0.54}, "e24_C_per_m2": {"r²SCAN+rVV10": 0.5, "r²SCAN": 0.55, "PBEsol": 0.47, "LDA": 0.65, "HSE06": 0.42}, "d33_pm_per_V": {"r²SCAN+rVV10": -4.2, "r²SCAN": -2.5, "PBEsol": -4.6, "LDA": -3.4, "HSE06": -2.9}, "d31_pm_per_V": {"r²SCAN+rVV10": -6.9, "r²SCAN": -11.2, "PBEsol": -6.3, "LDA": -1.9, "HSE06": -16.9}, "d32_pm_per_V": {"r²SCAN+rVV10": -5.5, "r²SCAN": -4.5, "PBEsol": -5.6, "LDA": -2.9, "HSE06": -3.8}, "d15_pm_per_V": {"r²SCAN+rVV10": -4.7, "r²SCAN": -6.4, "PBEsol": -5.0, "LDA": -2.5, "HSE06": -8.6}, "d24_pm_per_V": {"r²SCAN+rVV10": 6.1, "r²SCAN": 6.9, "PBEsol": 6.0, "LDA": 8.1, "HSE06": 4.5}, "d33f_pm_per_V": {"r²SCAN+rVV10": -7.29, "r²SCAN": -5.91, "PBEsol": -7.7, "LDA": -5.05, "HSE06": -6.11}, "C11_C22_C33_GPa": {"r²SCAN+rVV10": [315, 333, 331], "r²SCAN": [269, 335, 338], "PBEsol": [311, 322, 317], "LDA": [367, 356, 340], "HSE06": [229, 345, 346]}, "C23_C13_C12_GPa": {"r²SCAN+rVV10": [100, 80, 110], "r²SCAN": [103, 67, 92], "PBEsol": [98, 82, 112], "LDA": [121, 113, 150], "HSE06": [102, 49, 75]}, "C44_C55_C66_GPa": {"r²SCAN+rVV10": [73, 79, 115], "r²SCAN": [73, 71, 108], "PBEsol": [67, 75, 110], "LDA": [79, 87, 123], "HSE06": [75, 65, 106]}, "Hill_bulk_and_shear_moduli_GPa": {"r²SCAN+rVV10": [171, 97], "r²SCAN": [160, 93], "PBEsol": [168, 91], "LDA": [203, 101], "HSE06": [146, 92]}, "gap_eV": {"r²SCAN+rVV10": 3.38, "r²SCAN": 3.41, "PBEsol": 2.99, "LDA": 2.99, "HSE06": 4.61}, "lattice_constants_A": {"r²SCAN+rVV10": [5.263, 5.033, 5.071], "r²SCAN": [5.285, 5.047, 5.088], "PBEsol": [5.248, 5.024, 5.059], "LDA": [5.202, 4.988, 5.016], "HSE06": [5.275, 5.033, 5.075]}, "what_explains_them_in_r²SCAN+rVV10": {"volume_per_cation_site_A3": 33.58, "density_g_per_cm3": 5.963, "by_element": {"Nb": {"coordination": 5.9, "bond_A": 2.019, "bader_charge_e": 2.86, "mean_born_charge_e": 6.17, "shift_against_O_pm_per_MV_per_cm": 1.14, "shift_against_O_pm_per_percent_of_strain": -1.38}, "Zr": {"coordination": 6.7, "bond_A": 2.14, "bader_charge_e": 2.69, "mean_born_charge_e": 5.41, "shift_against_O_pm_per_MV_per_cm": 1.09, "shift_against_O_pm_per_percent_of_strain": -1.48}, "O": {"coordination": 3.2, "bond_A": 2.119, "bader_charge_e": -1.31, "mean_born_charge_e": -2.67}}, "largest_shear_stress_that_the_held_shape_leaves_GPa": 0.4, "anions'_mean_polar_shift_A": 0.296, "vacancies'_and_guest_anions'_sites": [{"what": "cation vacancy", "bonded_sites": ["O", "O", "O", "O", "O", "O", "O"], "nearest_dopant_A": 3.7}], "effective_polar_frequency_per_cm": 294, "ions'_part_of_the_permittivity_33": {"linear": 26.6, "between fields of ±1 MV/cm": 26.4}, "with_the_ions_clamped": {"e33_C_per_m2": 0.64, "C33_GPa": 419}, "ions'_part_of_e33_C_per_m2": {"linear": -2.81, "between strains of ±0.5%": -2.79}}}, "tetragonal (P4₂/nmc)": {"mean_static_permittivity": {"r²SCAN+rVV10": 47.7, "r²SCAN": 49.4, "PBEsol": 50.9, "LDA": 46.3, "HSE06": 41.9}, "static_permittivity's_principal_values": {"r²SCAN+rVV10": [20.3, 60.1, 62.6], "r²SCAN": [20.7, 61.5, 65.9], "PBEsol": [22.3, 61.8, 68.5], "LDA": [21.9, 50.5, 66.5], "HSE06": [21.0, 50.3, 54.6]}, "mean_optical_permittivity": {"r²SCAN+rVV10": 5.2, "r²SCAN": 5.16, "PBEsol": 5.69, "LDA": 5.72, "HSE06": 4.78}, "Hill_bulk_and_shear_moduli_GPa": {"r²SCAN+rVV10": [173, 54]}, "gap_eV": {"r²SCAN+rVV10": 3.6, "r²SCAN": 3.65, "PBEsol": 3.2, "LDA": 3.12, "HSE06": 4.85}, "lattice_constants_A": {"r²SCAN+rVV10": [5.227, 5.06, 5.075], "r²SCAN": [5.255, 5.071, 5.087], "PBEsol": [5.207, 5.05, 5.064], "LDA": [5.13, 5.015, 5.022], "HSE06": [5.236, 5.056, 5.072]}, "share_of_Hf_and_Zr_with_eight_bonds_of_those_that_vacancies_allow": {"r²SCAN+rVV10": 0.78, "r²SCAN": 0.74, "PBEsol": 0.74, "LDA": 0.81, "HSE06": 0.63}, "what_explains_them_in_r²SCAN+rVV10": {"volume_per_cation_site_A3": 33.55, "density_g_per_cm3": 5.967, "by_element": {"Nb": {"coordination": 5.2, "bond_A": 1.967, "bader_charge_e": 2.86, "mean_born_charge_e": 6.36, "shift_against_O_pm_per_MV_per_cm": 2.44}, "Zr": {"coordination": 6.5, "bond_A": 2.144, "bader_charge_e": 2.7, "mean_born_charge_e": 5.48, "shift_against_O_pm_per_MV_per_cm": 2.27}, "O": {"coordination": 3.1, "bond_A": 2.115, "bader_charge_e": -1.32, "mean_born_charge_e": -2.71}}, "largest_shear_stress_that_the_held_shape_leaves_GPa": 0.5, "anions'_mean_tetragonal_shift_along_a_b_c_A": [0.29, 0.01, 0.0], "vacancies'_and_guest_anions'_sites": [{"what": "cation vacancy", "bonded_sites": ["O", "O", "O", "O", "O", "O", "O", "O"], "nearest_dopant_A": 3.6}], "effective_polar_frequency_per_cm": 216, "ions'_part_of_the_permittivity_33": {"linear": 54.7, "between fields of ±1 MV/cm": 56.1}}}, "monoclinic (P2₁/c)": {"mean_static_permittivity": {"r²SCAN+rVV10": 21.0, "r²SCAN": 21.4, "PBEsol": 21.8, "LDA": 20.5, "HSE06": 20.7}, "static_permittivity's_principal_values": {"r²SCAN+rVV10": [17.1, 22.0, 23.8], "r²SCAN": [17.5, 22.3, 24.5], "PBEsol": [17.8, 22.8, 24.8], "LDA": [16.8, 21.5, 23.2], "HSE06": [17.2, 21.3, 23.7]}, "mean_optical_permittivity": {"r²SCAN+rVV10": 5.02, "r²SCAN": 4.98, "PBEsol": 5.45, "LDA": 5.45, "HSE06": 4.6}, "Hill_bulk_and_shear_moduli_GPa": {"r²SCAN+rVV10": [160, 88]}, "gap_eV": {"r²SCAN+rVV10": 3.54, "r²SCAN": 3.53, "PBEsol": 3.08, "LDA": 3.09, "HSE06": 4.71}, "lattice_constants_A": {"r²SCAN+rVV10": [5.261, 5.103, 5.219], "r²SCAN": [5.302, 5.131, 5.214], "PBEsol": [5.269, 5.107, 5.198], "LDA": [5.212, 5.062, 5.168], "HSE06": [5.3, 5.13, 5.185]}, "what_explains_them_in_r²SCAN+rVV10": {"angles_deg": [90.0, 90.0, 99.1], "volume_per_cation_site_A3": 34.58, "density_g_per_cm3": 5.79, "by_element": {"Nb": {"coordination": 5.6, "bond_A": 2.003, "bader_charge_e": 2.84, "mean_born_charge_e": 6.05, "shift_against_O_pm_per_MV_per_cm": 0.7}, "Zr": {"coordination": 6.7, "bond_A": 2.138, "bader_charge_e": 2.68, "mean_born_charge_e": 5.36, "shift_against_O_pm_per_MV_per_cm": 0.6}, "O": {"coordination": 3.3, "bond_A": 2.119, "bader_charge_e": -1.31, "mean_born_charge_e": -2.64}}, "largest_shear_stress_that_the_held_shape_leaves_GPa": 0.2, "vacancies'_and_guest_anions'_sites": [{"what": "cation vacancy", "bonded_sites": ["O", "O", "O", "O", "O", "O", "O"], "nearest_dopant_A": 3.3}], "effective_polar_frequency_per_cm": 343, "ions'_part_of_the_permittivity_33": {"linear": 17.5, "between fields of ±1 MV/cm": 17.5}}}}, "changes": {"from": "ZrO2, stress-free", "the polar phase's mean static permittivity": {"r²SCAN+rVV10": 2.5, "r²SCAN": 2.5, "PBEsol": 2.5, "LDA": 0.9, "HSE06": 2.7, "methods_agree_on_the_sign": "yes"}, "the polar phase's e33, in C/m²": {"r²SCAN+rVV10": -0.52, "r²SCAN": -0.38, "PBEsol": -0.59, "LDA": 0.11, "HSE06": -0.51, "methods_agree_on_the_sign": "no"}, "the polar phase's d33 with its plane clamped, in pm/V": {"r²SCAN+rVV10": -2.86, "r²SCAN": -2.01, "PBEsol": -3.41, "LDA": -0.29, "HSE06": -2.55, "methods_agree_on_the_sign": "yes"}, "the tetragonal phase's mean static permittivity": {"r²SCAN+rVV10": -1.0, "r²SCAN": -7.4, "PBEsol": -0.6, "LDA": 6.1, "HSE06": -10.4, "methods_agree_on_the_sign": "no"}, "the monoclinic phase's mean static permittivity": {"r²SCAN+rVV10": 1.2, "r²SCAN": 1.3, "PBEsol": 1.2, "LDA": 1.0, "HSE06": 1.5, "methods_agree_on_the_sign": "yes"}}, "r²SCAN+rVV10_structure_of_the_polar_phase": {"cell_A": [[10.526, 0.0, 0.0], [0.0, 10.066, 0.0], [0.0, 0.0, 10.142]], "fractional_positions": {"Nb": "0.9775 0.9927 0.0019; 0.7729 0.5021 0.7389; 0.4838 0.4964 0.5011; 0.5176 0.2603 0.2517", "Zr": "0.9808 0.9860 0.5000; 0.0134 0.7623 0.7501; 0.0135 0.7616 0.2556; 0.9855 0.4902 0.9974; 0.9836 0.4942 0.4997; 0.0145 0.2549 0.7475; 0.0122 0.2614 0.2532; 0.7617 0.9806 0.7452; 0.7657 0.9845 0.2590; 0.7304 0.7560 0.0085; 0.7669 0.4985 0.2447; 0.7333 0.2592 0.9966; 0.7369 0.2590 0.4997; 0.4848 0.9902 0.0005; 0.4917 0.9863 0.5054; 0.5163 0.7592 0.7493; 0.5209 0.7641 0.2539; 0.4849 0.4914 0.9960; 0.5190 0.2564 0.7480; 0.2660 0.9907 0.7503; 0.2639 0.9913 0.2489; 0.2323 0.7571 0.0029; 0.2360 0.7600 0.4991; 0.2641 0.4928 0.7486; 0.2658 0.4905 0.2507; 0.2362 0.2561 0.9966; 0.2347 0.2558 0.4992", "O": "0.8638 0.8517 0.8807; 0.8945 0.8696 0.6366; 0.8780 0.8606 0.3700; 0.8851 0.8596 0.1222; 0.9354 0.5860 0.8143; 0.8184 0.5827 0.5844; 0.9375 0.5869 0.3159; 0.8168 0.5832 0.0588; 0.8601 0.3604 0.8664; 0.8867 0.3517 0.6220; 0.8639 0.3604 0.3740; 0.8852 0.3511 0.1198; 0.9346 0.0882 0.8339; 0.8153 0.0930 0.5729; 0.9257 0.0999 0.3245; 0.8180 0.0855 0.0659; 0.6165 0.8847 0.8789; 0.6181 0.9037 0.6347; 0.6112 0.9106 0.3668; 0.6325 0.8996 0.1232; 0.6857 0.6479 0.8168; 0.5536 0.6426 0.5713; 0.6885 0.6711 0.2706; 0.5559 0.6659 0.0545; 0.6138 0.3899 0.8741; 0.6400 0.3971 0.6260; 0.6073 0.3990 0.3756; 0.6325 0.3944 0.1260; 0.6829 0.1539 0.8221; 0.5671 0.1656 0.5643; 0.6795 0.1715 0.3103; 0.5625 0.1641 0.0755; 0.3643 0.8557 0.8757; 0.3810 0.8472 0.6249; 0.3684 0.8640 0.3765; 0.3819 0.8555 0.1266; 0.4313 0.5881 0.8158; 0.3125 0.5813 0.5591; 0.4369 0.5903 0.3292; 0.3135 0.5852 0.0702; 0.3634 0.3542 0.8727; 0.3921 0.3629 0.6205; 0.3696 0.3529 0.3715; 0.3896 0.3512 0.1272; 0.4354 0.0890 0.8199; 0.3210 0.0908 0.5707; 0.4345 0.1058 0.3090; 0.3130 0.0868 0.0652; 0.1091 0.8988 0.8807; 0.1379 0.8925 0.6268; 0.1218 0.8966 0.3764; 0.1279 0.8973 0.1248; 0.1842 0.6616 0.8200; 0.0668 0.6616 0.5679; 0.1870 0.6627 0.3151; 0.0642 0.6595 0.0675; 0.1139 0.3908 0.8727; 0.1355 0.3913 0.6241; 0.1173 0.3950 0.3746; 0.1358 0.3872 0.1235; 0.1845 0.1595 0.8173; 0.0687 0.1573 0.5699; 0.1821 0.1605 0.3174; 0.0616 0.1475 0.0661"}}, "notes_on_the_results": {"doubts": ["In r²SCAN+rVV10, r²SCAN, PBEsol and HSE06 the tetragonal cell has distorted with the cell's own period, and only 63 to 78% of the Hf and Zr that could have eight bonds keep them. That can halve its permittivity."]}, "run_times": ["one phase's search with PET-MAD, and its r²SCAN+rVV10 relaxations in our DFT code, 6 runs (95 atoms): 316 to 1,020 s each on 8 vCPUs (AMD EPYC).", "r²SCAN+rVV10 relaxations and responses to fields and strains, for 3 phases, in our DFT code (95 atoms): 2,086 s on 16 vCPUs (AMD EPYC).", "the phases relaxed again in r²SCAN, in our DFT code, with steps from PET-MAD (95 atoms): 172 s on 8 vCPUs (AMD EPYC).", "r²SCAN relaxations and responses to fields and strains, for 3 phases, in our DFT code (95 atoms): 1,396 s on 16 vCPUs (AMD EPYC).", "the phases relaxed again in PBEsol, in our DFT code, with steps from PET-MAD (95 atoms): 172 s on 8 vCPUs (AMD EPYC).", "PBEsol relaxations and responses to fields and strains, for 3 phases, in our DFT code (95 atoms): 1,104 s on 16 vCPUs (AMD EPYC).", "the phases relaxed again in LDA, in our DFT code, with steps from PET-MAD (95 atoms): 202 s on 8 vCPUs (AMD EPYC).", "LDA relaxations and responses to fields and strains, for 3 phases, in our DFT code (95 atoms): 941 s on 16 vCPUs (AMD EPYC).", "HSE06 relaxations and responses to fields and strains, for 3 phases, in our DFT code (95 atoms): 384 s on one H200."]}